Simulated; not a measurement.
{"series": "on several surfaces: SiH₂(NEt₂)₂ dissociates at its bond to NEt₂", "what_changes": "the surface", "about": "These values are gathered from the members' own records, and the series may have further members that aren't given here. A pair of members is compared in the methods that have both. The methods disagree on it if two put it in opposite orders, each by more than any stated margin, and it's otherwise too close to tell if one is within that margin. Signs are counted likewise. A percentage is null where the mean size is within the margin. Agreement between methods doesn't show that they're right.", "quantities": [{"quantity": "the barrier from the lowest earlier minimum on the surface to the saddle, in eV", "methods_and_checks": [{"for": ["bare Ge(100), with buckled dimers (p(2×2))", "bare monoclinic HfO₂(-111)", "bare wurtzite ZnO(10-10)"], "about": "Plane-wave PAW DFT on slabs in the DFT code, with no zero-point terms. A learned potential proposed the structures, r²SCAN+rVV10 converged them, and any other method is a single point on those. This sort of step missed our check against measurements. Against 2 measured activation energies of water's and methanol's sticking on Si(001), with zero-point terms added, r²SCAN+rVV10 was off by 0.45 eV on average (123% of their mean size), and too low in each. On the same structures the error was 0.27 eV (74%) in HSE06-D3(BJ), 0.33 eV (92%) in rev-vdW-DF2, 0.15 eV (40%) in RPBE. An apparent activation energy of sticking is only a rough measure of the saddle's energy from the gas. No precursor was checked. RPBE has no dispersion term, so can put a state that dispersion binds, as it does a large adsorbed molecule, far too high. The methods' agreement is therefore also counted without it."}, {"for": ["bare TiN(100)", "bare cubic TaN(100), distorted"], "about": "Plane-wave PAW DFT on slabs in the DFT code, with no zero-point terms. A learned potential proposed the structures, r²SCAN+rVV10 converged them, and any other method is a single point on those. This sort of step missed our check against measurements. Against 10 barriers from the gas to the dissociation of H₂, CH₄ and NH₃ on elemental metals, derived from experiments, r²SCAN+rVV10 was off by 0.34 eV on average (55% of their mean size), and too low in 9. Of 24 differences over 0.3 eV between those cases, r²SCAN+rVV10 had the right sign in 24, and was off by 0.26 eV (35%) on average. Most of the references are for a rigid face, where ours relaxes. That of H₂ on Ru is on the way in from the gas, where ours is a later saddle. No precursor was checked. RPBE has no dispersion term, so can put a state that dispersion binds, as it does a large adsorbed molecule, far too high. The methods' agreement is therefore also counted without it."}], "members": [{"member": "bare Ge(100), with buckled dimers (p(2×2))", "note": "Its own record lists a doubt.", "r²SCAN+rVV10": 0.47, "HSE06-D3(BJ)": 0.52, "rev-vdW-DF2": 0.47, "RPBE": 0.47}, {"member": "bare TiN(100)", "note": "Its own record lists a doubt. The program warned of one of its states in rev-vdW-DF2 and RPBE.", "r²SCAN+rVV10": 1.56, "rev-vdW-DF2": 1.47, "RPBE": 1.4}, {"member": "bare cubic TaN(100), distorted", "note": "No path was found."}, {"member": "bare monoclinic HfO₂(-111)", "note": "Its own record lists a doubt.", "r²SCAN+rVV10": 0.16, "HSE06-D3(BJ)": 0.13, "rev-vdW-DF2": 0.1, "RPBE": -0.13, "ωB97M-V": 0.16}, {"member": "bare wurtzite ZnO(10-10)", "note": "Its own record lists a doubt. Its saddle is very loose, or another motion's.", "r²SCAN+rVV10": 1.09, "HSE06-D3(BJ)": 1.05, "rev-vdW-DF2": 0.9, "RPBE": 0.21}], "agreement": {"margin": 0.03, "all methods but RPBE": {"on_each_member's_sign": {"agree": 4, "disagree": 0}, "on_each_pair's_order": {"agree": 6, "disagree": 0}}, "all methods": {"on_each_member's_sign": {"agree": 3, "disagree": 1}, "on_each_pair's_order": {"agree": 5, "disagree": 1}}, "rev-vdW-DF2 against r²SCAN+rVV10": {"on_each_member's_sign": {"agree": 4, "disagree": 0}, "on_each_pair's_order": {"agree": 6, "disagree": 0}, "mean_difference": -0.085, "mean_absolute_difference_as_percent_of_the_mean_size": 10.4, "mean_absolute_difference_in_changes_between_members_as_percent_of_their_mean_size": 12.4}, "HSE06-D3(BJ) against r²SCAN+rVV10": {"on_each_member's_sign": {"agree": 3, "disagree": 0}, "on_each_pair's_order": {"agree": 3, "disagree": 0}, "mean_difference": -0.00667, "mean_absolute_difference_as_percent_of_the_mean_size": 7.0, "mean_absolute_difference_in_changes_between_members_as_percent_of_their_mean_size": 9.7}, "RPBE against r²SCAN+rVV10": {"on_each_member's_sign": {"agree": 3, "disagree": 1}, "on_each_pair's_order": {"agree": 5, "disagree": 1}, "mean_difference": -0.333, "mean_absolute_difference_as_percent_of_the_mean_size": 40.5, "mean_absolute_difference_in_changes_between_members_as_percent_of_their_mean_size": 57.5}}}, {"quantity": "the largest rise on the whole way from the reactants to the products, any desorption included, in eV", "methods_and_checks": [{"for": ["bare Ge(100), with buckled dimers (p(2×2))", "bare monoclinic HfO₂(-111)", "bare wurtzite ZnO(10-10)"], "about": "Plane-wave PAW DFT on slabs in the DFT code, with no zero-point terms. A learned potential proposed the structures, r²SCAN+rVV10 converged them, and any other method is a single point on those. This sort of step missed our check against measurements. Against 2 measured activation energies of water's and methanol's sticking on Si(001), with zero-point terms added, r²SCAN+rVV10 was off by 0.45 eV on average (123% of their mean size), and too low in each. On the same structures the error was 0.27 eV (74%) in HSE06-D3(BJ), 0.33 eV (92%) in rev-vdW-DF2, 0.15 eV (40%) in RPBE. An apparent activation energy of sticking is only a rough measure of the saddle's energy from the gas. No precursor was checked. RPBE has no dispersion term, so can put a state that dispersion binds, as it does a large adsorbed molecule, far too high. The methods' agreement is therefore also counted without it."}, {"for": ["bare TiN(100)", "bare cubic TaN(100), distorted"], "about": "Plane-wave PAW DFT on slabs in the DFT code, with no zero-point terms. A learned potential proposed the structures, r²SCAN+rVV10 converged them, and any other method is a single point on those. This sort of step missed our check against measurements. Against 10 barriers from the gas to the dissociation of H₂, CH₄ and NH₃ on elemental metals, derived from experiments, r²SCAN+rVV10 was off by 0.34 eV on average (55% of their mean size), and too low in 9. Of 24 differences over 0.3 eV between those cases, r²SCAN+rVV10 had the right sign in 24, and was off by 0.26 eV (35%) on average. Most of the references are for a rigid face, where ours relaxes. That of H₂ on Ru is on the way in from the gas, where ours is a later saddle. No precursor was checked. RPBE has no dispersion term, so can put a state that dispersion binds, as it does a large adsorbed molecule, far too high. The methods' agreement is therefore also counted without it."}], "members": [{"member": "bare Ge(100), with buckled dimers (p(2×2))", "note": "Its own record lists a doubt.", "r²SCAN+rVV10": 0.47, "HSE06-D3(BJ)": 0.52, "rev-vdW-DF2": 0.47, "RPBE": 1.03}, {"member": "bare TiN(100)", "note": "Its own record lists a doubt. The program warned of one of its states in rev-vdW-DF2 and RPBE.", "r²SCAN+rVV10": 1.56, "rev-vdW-DF2": 1.47, "RPBE": 1.62}, {"member": "bare cubic TaN(100), distorted", "note": "No path was found."}, {"member": "bare monoclinic HfO₂(-111)", "note": "Its own record lists a doubt.", "r²SCAN+rVV10": 0.16, "HSE06-D3(BJ)": 0.13, "rev-vdW-DF2": 0.1, "RPBE": 1.11, "ωB97M-V": 0.16}, {"member": "bare wurtzite ZnO(10-10)", "note": "Its own record lists a doubt. Its saddle is very loose, or another motion's.", "r²SCAN+rVV10": 1.09, "HSE06-D3(BJ)": 1.05, "rev-vdW-DF2": 0.9, "RPBE": 0.21}], "agreement": {"margin": 0.03, "all methods but RPBE": {"on_each_member's_sign": {"agree": 4, "disagree": 0}, "on_each_pair's_order": {"agree": 6, "disagree": 0}}, "all methods": {"on_each_member's_sign": {"agree": 4, "disagree": 0}, "on_each_pair's_order": {"agree": 3, "disagree": 3}}, "rev-vdW-DF2 against r²SCAN+rVV10": {"on_each_member's_sign": {"agree": 4, "disagree": 0}, "on_each_pair's_order": {"agree": 6, "disagree": 0}, "mean_difference": -0.085, "mean_absolute_difference_as_percent_of_the_mean_size": 10.4, "mean_absolute_difference_in_changes_between_members_as_percent_of_their_mean_size": 12.4}, "HSE06-D3(BJ) against r²SCAN+rVV10": {"on_each_member's_sign": {"agree": 3, "disagree": 0}, "on_each_pair's_order": {"agree": 3, "disagree": 0}, "mean_difference": -0.00667, "mean_absolute_difference_as_percent_of_the_mean_size": 7.0, "mean_absolute_difference_in_changes_between_members_as_percent_of_their_mean_size": 9.7}, "RPBE against r²SCAN+rVV10": {"on_each_member's_sign": {"agree": 4, "disagree": 0}, "on_each_pair's_order": {"agree": 3, "disagree": 3}, "mean_difference": 0.173, "mean_absolute_difference_as_percent_of_the_mean_size": 74.7, "mean_absolute_difference_in_changes_between_members_as_percent_of_their_mean_size": 124.3}}}, {"quantity": "the saddle's energy from the gas, in eV", "methods_and_checks": [{"for": ["bare Ge(100), with buckled dimers (p(2×2))", "bare monoclinic HfO₂(-111)", "bare wurtzite ZnO(10-10)"], "about": "Plane-wave PAW DFT on slabs in the DFT code, with no zero-point terms. A learned potential proposed the structures, r²SCAN+rVV10 converged them, and any other method is a single point on those. This sort of step missed our check against measurements. Against 2 measured activation energies of water's and methanol's sticking on Si(001), with zero-point terms added, r²SCAN+rVV10 was off by 0.45 eV on average (123% of their mean size), and too low in each. On the same structures the error was 0.27 eV (74%) in HSE06-D3(BJ), 0.33 eV (92%) in rev-vdW-DF2, 0.15 eV (40%) in RPBE. An apparent activation energy of sticking is only a rough measure of the saddle's energy from the gas. No precursor was checked. RPBE has no dispersion term, so can put a state that dispersion binds, as it does a large adsorbed molecule, far too high. The methods' agreement is therefore also counted without it."}, {"for": ["bare TiN(100)", "bare cubic TaN(100), distorted"], "about": "Plane-wave PAW DFT on slabs in the DFT code, with no zero-point terms. A learned potential proposed the structures, r²SCAN+rVV10 converged them, and any other method is a single point on those. This sort of step missed our check against measurements. Against 10 barriers from the gas to the dissociation of H₂, CH₄ and NH₃ on elemental metals, derived from experiments, r²SCAN+rVV10 was off by 0.34 eV on average (55% of their mean size), and too low in 9. Of 24 differences over 0.3 eV between those cases, r²SCAN+rVV10 had the right sign in 24, and was off by 0.26 eV (35%) on average. Most of the references are for a rigid face, where ours relaxes. That of H₂ on Ru is on the way in from the gas, where ours is a later saddle. No precursor was checked. RPBE has no dispersion term, so can put a state that dispersion binds, as it does a large adsorbed molecule, far too high. The methods' agreement is therefore also counted without it."}], "members": [{"member": "bare Ge(100), with buckled dimers (p(2×2))", "note": "Its own record lists a doubt.", "r²SCAN+rVV10": -0.94, "HSE06-D3(BJ)": -1.05, "rev-vdW-DF2": -0.65, "RPBE": 1.03}, {"member": "bare TiN(100)", "note": "Its own record lists a doubt. The program warned of one of its states in rev-vdW-DF2 and RPBE.", "r²SCAN+rVV10": -1.18, "rev-vdW-DF2": -0.85, "RPBE": 1.62}, {"member": "bare cubic TaN(100), distorted", "note": "No path was found."}, {"member": "bare monoclinic HfO₂(-111)", "note": "Its own record lists a doubt.", "r²SCAN+rVV10": -1.8, "HSE06-D3(BJ)": -2.0, "rev-vdW-DF2": -1.31, "RPBE": 0.97, "ωB97M-V": -1.96}, {"member": "bare wurtzite ZnO(10-10)", "note": "Its own record lists a doubt. On a finer k-mesh, r²SCAN+rVV10 gives -2.0 eV. Its saddle is very loose, or another motion's.", "r²SCAN+rVV10": -2.04, "HSE06-D3(BJ)": -2.08, "rev-vdW-DF2": -1.71, "RPBE": -0.01}], "agreement": {"margin": 0.03, "all methods but RPBE": {"on_each_member's_sign": {"agree": 4, "disagree": 0}, "on_each_pair's_order": {"agree": 6, "disagree": 0}}, "all methods": {"on_each_member's_sign": {"agree": 0, "disagree": 3, "too_close_to_tell": 1}, "on_each_pair's_order": {"agree": 5, "disagree": 1}}, "rev-vdW-DF2 against r²SCAN+rVV10": {"on_each_member's_sign": {"agree": 4, "disagree": 0}, "on_each_pair's_order": {"agree": 6, "disagree": 0}, "mean_difference": 0.36, "mean_absolute_difference_as_percent_of_the_mean_size": 24.2, "mean_absolute_difference_in_changes_between_members_as_percent_of_their_mean_size": 15.3}, "HSE06-D3(BJ) against r²SCAN+rVV10": {"on_each_member's_sign": {"agree": 3, "disagree": 0}, "on_each_pair's_order": {"agree": 3, "disagree": 0}, "mean_difference": -0.117, "mean_absolute_difference_as_percent_of_the_mean_size": 7.3, "mean_absolute_difference_in_changes_between_members_as_percent_of_their_mean_size": 14.5}, "RPBE against r²SCAN+rVV10": {"on_each_member's_sign": {"agree": 0, "disagree": 3, "too_close_to_tell": 1}, "on_each_pair's_order": {"agree": 5, "disagree": 1}, "mean_difference": 2.39, "mean_absolute_difference_as_percent_of_the_mean_size": 160.6, "mean_absolute_difference_in_changes_between_members_as_percent_of_their_mean_size": 82.4}}}, {"quantity": "the adsorption energy, in eV", "methods_and_checks": [{"for": ["bare Ge(100), with buckled dimers (p(2×2))", "bare monoclinic HfO₂(-111)", "bare wurtzite ZnO(10-10)"], "about": "Plane-wave PAW DFT on slabs in the DFT code, with no zero-point terms. A learned potential proposed the structures, r²SCAN+rVV10 converged them, and any other method is a single point on those. This sort of step missed our check against measurements. Against 2 measured activation energies of water's and methanol's sticking on Si(001), with zero-point terms added, r²SCAN+rVV10 was off by 0.45 eV on average (123% of their mean size), and too low in each. On the same structures the error was 0.27 eV (74%) in HSE06-D3(BJ), 0.33 eV (92%) in rev-vdW-DF2, 0.15 eV (40%) in RPBE. An apparent activation energy of sticking is only a rough measure of the saddle's energy from the gas. No precursor was checked. RPBE has no dispersion term, so can put a state that dispersion binds, as it does a large adsorbed molecule, far too high. The methods' agreement is therefore also counted without it."}, {"for": ["bare TiN(100)", "bare cubic TaN(100), distorted"], "about": "Plane-wave PAW DFT on slabs in the DFT code, with no zero-point terms. A learned potential proposed the structures, r²SCAN+rVV10 converged them, and any other method is a single point on those. This sort of step missed our check against measurements. Against 10 barriers from the gas to the dissociation of H₂, CH₄ and NH₃ on elemental metals, derived from experiments, r²SCAN+rVV10 was off by 0.34 eV on average (55% of their mean size), and too low in 9. Of 24 differences over 0.3 eV between those cases, r²SCAN+rVV10 had the right sign in 24, and was off by 0.26 eV (35%) on average. Most of the references are for a rigid face, where ours relaxes. That of H₂ on Ru is on the way in from the gas, where ours is a later saddle. No precursor was checked. RPBE has no dispersion term, so can put a state that dispersion binds, as it does a large adsorbed molecule, far too high. The methods' agreement is therefore also counted without it."}], "members": [{"member": "bare Ge(100), with buckled dimers (p(2×2))", "note": "Its own record lists a doubt.", "r²SCAN+rVV10": -1.41, "HSE06-D3(BJ)": -1.57, "rev-vdW-DF2": -1.12, "RPBE": 0.56}, {"member": "bare TiN(100)", "note": "Its own record lists a doubt. The program warned of one of its states in rev-vdW-DF2 and RPBE.", "r²SCAN+rVV10": -2.74, "rev-vdW-DF2": -2.31, "RPBE": 0.22}, {"member": "bare cubic TaN(100), distorted", "note": "Its own record lists a doubt. The program warned of one of its states in rev-vdW-DF2 and RPBE.", "r²SCAN+rVV10": -3.04, "rev-vdW-DF2": -2.53, "RPBE": 0.04}, {"member": "bare monoclinic HfO₂(-111)", "note": "Its own record lists a doubt.", "r²SCAN+rVV10": -1.96, "HSE06-D3(BJ)": -2.13, "rev-vdW-DF2": -1.4, "RPBE": 1.11, "ωB97M-V": -2.12}, {"member": "bare wurtzite ZnO(10-10)", "note": "Its own record lists a doubt. On a finer k-mesh, r²SCAN+rVV10 gives -3.1 eV.", "r²SCAN+rVV10": -3.13, "HSE06-D3(BJ)": -3.13, "rev-vdW-DF2": -2.62, "RPBE": -0.22}], "agreement": {"margin": 0.03, "all methods but RPBE": {"on_each_member's_sign": {"agree": 5, "disagree": 0}, "on_each_pair's_order": {"agree": 10, "disagree": 0}}, "all methods": {"on_each_member's_sign": {"agree": 1, "disagree": 4}, "on_each_pair's_order": {"agree": 9, "disagree": 1}}, "rev-vdW-DF2 against r²SCAN+rVV10": {"on_each_member's_sign": {"agree": 5, "disagree": 0}, "on_each_pair's_order": {"agree": 10, "disagree": 0}, "mean_difference": 0.46, "mean_absolute_difference_as_percent_of_the_mean_size": 18.7, "mean_absolute_difference_in_changes_between_members_as_percent_of_their_mean_size": 13.7}, "HSE06-D3(BJ) against r²SCAN+rVV10": {"on_each_member's_sign": {"agree": 3, "disagree": 0}, "on_each_pair's_order": {"agree": 3, "disagree": 0}, "mean_difference": -0.11, "mean_absolute_difference_as_percent_of_the_mean_size": 5.1, "mean_absolute_difference_in_changes_between_members_as_percent_of_their_mean_size": 9.9}, "RPBE against r²SCAN+rVV10": {"on_each_member's_sign": {"agree": 1, "disagree": 4}, "on_each_pair's_order": {"agree": 9, "disagree": 1}, "mean_difference": 2.8, "mean_absolute_difference_as_percent_of_the_mean_size": 113.9, "mean_absolute_difference_in_changes_between_members_as_percent_of_their_mean_size": 52.7}}}, {"quantity": "the reaction energy, in eV", "methods_and_checks": [{"for": ["bare Ge(100), with buckled dimers (p(2×2))", "bare monoclinic HfO₂(-111)", "bare wurtzite ZnO(10-10)"], "about": "Plane-wave PAW DFT on slabs in the DFT code, with no zero-point terms. A learned potential proposed the structures, r²SCAN+rVV10 converged them, and any other method is a single point on those. This sort of step missed our check against measurements. Against 2 measured activation energies of water's and methanol's sticking on Si(001), with zero-point terms added, r²SCAN+rVV10 was off by 0.45 eV on average (123% of their mean size), and too low in each. On the same structures the error was 0.27 eV (74%) in HSE06-D3(BJ), 0.33 eV (92%) in rev-vdW-DF2, 0.15 eV (40%) in RPBE. An apparent activation energy of sticking is only a rough measure of the saddle's energy from the gas. No precursor was checked. RPBE has no dispersion term, so can put a state that dispersion binds, as it does a large adsorbed molecule, far too high. The methods' agreement is therefore also counted without it."}, {"for": ["bare TiN(100)", "bare cubic TaN(100), distorted"], "about": "Plane-wave PAW DFT on slabs in the DFT code, with no zero-point terms. A learned potential proposed the structures, r²SCAN+rVV10 converged them, and any other method is a single point on those. This sort of step missed our check against measurements. Against 10 barriers from the gas to the dissociation of H₂, CH₄ and NH₃ on elemental metals, derived from experiments, r²SCAN+rVV10 was off by 0.34 eV on average (55% of their mean size), and too low in 9. Of 24 differences over 0.3 eV between those cases, r²SCAN+rVV10 had the right sign in 24, and was off by 0.26 eV (35%) on average. Most of the references are for a rigid face, where ours relaxes. That of H₂ on Ru is on the way in from the gas, where ours is a later saddle. No precursor was checked. RPBE has no dispersion term, so can put a state that dispersion binds, as it does a large adsorbed molecule, far too high. The methods' agreement is therefore also counted without it."}], "members": [{"member": "bare Ge(100), with buckled dimers (p(2×2))", "note": "Its own record lists a doubt.", "r²SCAN+rVV10": -1.54, "HSE06-D3(BJ)": -1.72, "rev-vdW-DF2": -1.12, "RPBE": 0.46}, {"member": "bare TiN(100)", "note": "Its own record lists a doubt. The program warned of one of its states in rev-vdW-DF2 and RPBE.", "r²SCAN+rVV10": -1.53, "rev-vdW-DF2": -1.17, "RPBE": 1.16}, {"member": "bare cubic TaN(100), distorted", "note": "Its own record lists a doubt. The program warned of one of its states in RPBE.", "r²SCAN+rVV10": -2.84, "rev-vdW-DF2": -2.18, "RPBE": 0.28}, {"member": "bare monoclinic HfO₂(-111)", "note": "Its own record lists a doubt.", "r²SCAN+rVV10": -2.41, "HSE06-D3(BJ)": -2.6, "rev-vdW-DF2": -1.97, "RPBE": 0.17, "ωB97M-V": -2.6}, {"member": "bare wurtzite ZnO(10-10)", "note": "Its own record lists a doubt. On a finer k-mesh, r²SCAN+rVV10 gives -2.28 eV. In RPBE another of its products lies lower.", "r²SCAN+rVV10": -2.31, "HSE06-D3(BJ)": -2.26, "rev-vdW-DF2": -1.92, "RPBE": 0.19}], "agreement": {"margin": 0.03, "all methods but RPBE": {"on_each_member's_sign": {"agree": 5, "disagree": 0}, "on_each_pair's_order": {"agree": 9, "disagree": 0, "too_close_to_tell": 1}}, "all methods": {"on_each_member's_sign": {"agree": 0, "disagree": 5}, "on_each_pair's_order": {"agree": 6, "disagree": 3, "too_close_to_tell": 1}}, "rev-vdW-DF2 against r²SCAN+rVV10": {"on_each_member's_sign": {"agree": 5, "disagree": 0}, "on_each_pair's_order": {"agree": 9, "disagree": 0, "too_close_to_tell": 1}, "mean_difference": 0.454, "mean_absolute_difference_as_percent_of_the_mean_size": 21.4, "mean_absolute_difference_in_changes_between_members_as_percent_of_their_mean_size": 18.6}, "HSE06-D3(BJ) against r²SCAN+rVV10": {"on_each_member's_sign": {"agree": 3, "disagree": 0}, "on_each_pair's_order": {"agree": 3, "disagree": 0}, "mean_difference": -0.107, "mean_absolute_difference_as_percent_of_the_mean_size": 6.7, "mean_absolute_difference_in_changes_between_members_as_percent_of_their_mean_size": 27.6}, "RPBE against r²SCAN+rVV10": {"on_each_member's_sign": {"agree": 0, "disagree": 5}, "on_each_pair's_order": {"agree": 6, "disagree": 2, "too_close_to_tell": 2}, "mean_difference": 2.58, "mean_absolute_difference_as_percent_of_the_mean_size": 121.3, "mean_absolute_difference_in_changes_between_members_as_percent_of_their_mean_size": 69.6}}}]}